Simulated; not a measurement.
{"formula": "CdCr4Se8", "space_group": "F-43m", "property": "orbital make-up of the electronic states", "method": {"name": "r²SCAN, with Löwdin's projections of the states", "program": "our DFT code", "known_error": "In our tests on 61 crystals, our DFT code and VASP agreed within 0.05 eV on a centre and 1 point on a share nine times in ten, but another choice of orbitals often changes a share by 10 to 60% of itself, and typically moves a centre by 0.1 eV, or by 0.3 for an early metal's d and 0.7 for a metal's p."}, "notes": ["Our DFT code projects the states on free atoms' orbitals, made orthogonal by Löwdin's method, and our own script averages over energy, so counts and shares are approximate.", "A shell's centre is the mean energy of the middle 80% of its filled states, over all its element's atoms, and its marks are the means around their 10% and 90% points. Its count includes its share of the bonds, so a formally empty shell has one too.", "In our tests against measurement (in arXiv:1505.05245 and arXiv:2007.11150), r²SCAN put the d states of Zn and Cd 1.6 to 3.2 eV too high.", "Energies are from the Fermi level, and states are counted down to −17 eV. A shell may have gaps between its marks, so its centre is a mean and needn't be a level. Weight in a distant band can pull a mark far out, and the centre too.", "Densities of states are of both spins, and are converged to about 5%, except beside narrow peaks and in dips. Those at the Fermi level are averaged over about 0.1 eV, so beside a steep edge they take in its tail.", "The rest of the states lies in shells that aren't named, such as most elements' outer s, or in no orbital, as between the atoms. Most metals' empty p shells aren't projected on, so their neighbours' counts and shares take in part of that weight.", "These states are calculated without spin–orbit coupling, which would split Se 4p.", "The remaining notes are on the crystal's structure and ground state.", "Without a U, r²SCAN can turn an insulating sulfide or selenide with moments into a metal, as r²SCAN did GaV₄S₈ in our tests, though most such metals had no gap in HSE06 either.", "r²SCAN can give a metal moments that are too large, or that the real one lacks, and can choose the wrong order."], "structure": {"cell": {"a": 10.527}, "sites": [["Cd", "4a", 0, 0, 0], ["Cr", "16e", 0.382, 0.382, 0.382], ["Se", "16e", 0.14, 0.14, 0.14], ["Se", "16e", 0.6194, 0.6194, 0.6194]], "relaxed_in": "r²SCAN", "starting_structure": "a calculated one from the Alexandria database"}, "values": {"filled_shells": {"Cd 4d": {"electrons_per_atom": 10.0, "centre_eV": -8.45, "lower_mark_eV": -8.6, "upper_mark_eV": -8.1}, "Cr 3d": {"electrons_per_atom": 4.7, "centre_eV": -2.06, "lower_mark_eV": -4.6, "upper_mark_eV": -0.8}, "Se 4p": {"electrons_per_atom": 4.6, "centre_eV": -2.64, "lower_mark_eV": -4.6, "upper_mark_eV": -0.8}}, "states_at_the_fermi_level_per_eV_per_atom": 0.19, "mean_states_per_eV_per_atom_in_ranges_from_the_fermi_level": {"−1.5 to 0 eV": 0.82, "−0.3 to 0 eV": 0.21, "0 to 0.3 eV": 0.4, "0 to 1.5 eV": 0.15}, "shares_at_the_fermi_level_percent": {"Se 4p": 67, "Cr 3d": 29, "the rest": 4}, "states_at_the_fermi_level_per_eV_per_atom_of_its_element": {"Cd 4d": 0.011, "Cr 3d": 0.18, "Se 4p": 0.21}}, "ground_state": {"method": "r²SCAN", "program": "our DFT code", "energy_above_hull_meV_per_atom": 43, "magnetic_order": "ferromagnetic"}, "notes_on_the_results": {"notes": ["Within 1.5 eV of the Fermi level the density of states, per eV and atom and averaged over about 0.1 eV, is highest (1.28) at −1.45 eV. Unaveraged, it is under 0.002, as in a gap or a very light band, from about +0.47 to +0.87 eV."]}, "run_times": {"this_property": ["Our DFT code, r²SCAN single point with density of states (13 atoms, 6×6×6 k-mesh, 11×11×11 k-mesh for the density of states, spin-polarised): 26 s on 16 vCPUs (AMD EPYC)."]}}